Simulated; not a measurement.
{"formula": "Ba3Ti2S7", "space_group": "I4/mmm", "property": "surface energy and band edges", "of": {"face": "(1 0 1)", "termination": "half a plane of Ba, with S at 0.45 Å beneath it as cut"}, "method": {"name": "r²SCAN on a slab, with HSE06 for the band edges that are marked so", "program": "dft", "known_error": "In our tests on ten faces, ionisation energies were on average 0.4 eV off in HSE06 and 0.8 in r²SCAN, and up to 1.1 and 1.7 too low (MgO), and seven faces' affinities 0.3 and 0.4 eV off on average, and up to 0.9 and 1.2; the surface energy is untested."}, "notes": ["The cut leaves half of one plane on each side, and a face that ends in a whole plane can have very different values.", "The cut breaks 19.4 Ba–S (3.24 to 3.41 Å) and 3.2 Ti–S (2.40 Å) bonds per nm², for the two new faces together.", "The slab is bare and stoichiometric. A learned potential (PET-OMat) chose its cut and starting positions, from which r²SCAN relaxed it, with its middle held. A reconstruction may have been missed."], "caution": "Some of these results are doubtful; see the notes after them.", "values": {"surface_energy_J_per_m2": 0.5, "ionisation_energy_eV": 4.32, "electron_affinity_eV": 4.21, "ionisation_energy_hse06_eV": 4.63, "electron_affinity_hse06_eV": 4.04, "gap_at_face_eV": 0.11, "tensile_surface_stress_averaged_over_directions_N_per_m": 0.5, "outer_atoms_move_out_from_slab_middle_A": {"Ba": -0.33}}, "structure": {"cell": {"a": 4.796, "c": 25.34}, "sites": [["Ba", "2a", 0, 0, 0], ["Ba", "4e", 0, 0, 0.1812], ["Ti", "4e", 0, 0, 0.4015], ["S", "2b", 0, 0, 0.5], ["S", "4e", 0, 0, 0.3058], ["S", "8g", 0, 0.5, 0.0951]], "relaxed_in": "r²SCAN", "starting_structure": "a calculated one from the Alexandria database", "slab": {"atoms": 120, "thickness_A": 23.6, "surface_cell": {"a": 9.59, "b": 13.12, "gamma": 100.5}}}, "ground_state": {"method": "r²SCAN", "program": "dft", "energy_above_hull_meV_per_atom": 38, "magnetic_order": "none"}, "notes_on_the_results": {"notes": ["Those differ slightly, which adds to the error of any difference between the runs, and can by itself fail a check.", "Another cut of this face gives 0.47 J/m².", "The remaining notes are on the crystal's structure and ground state.", "In r²SCAN, a gap as narrow as this crystal's is often half the real one, or less."]}, "run_times": {"this_property": ["The learned potential PET-OMat, first guess at the structure, which DFT may not use (12 atoms): 8 s on 4 vCPUs (Intel Xeon).", "The learned potential PET-OMat, screening and relaxations of candidate slabs, 3 runs (at most 128 atoms): from 71 s (1 face) to 6.8 min (14 faces) on 16 vCPUs (AMD EPYC), summing to 9.4 min.", "r²SCAN relaxation in a fixed cell (12 atoms, 25 k-points, cell with vacuum, 5 steps): 19 s on 4 vCPUs (Intel Xeon).", "r²SCAN relaxation in a fixed cell, 7 runs (cell with vacuum): from 14 s (24 atoms, 25 k-points, 3 steps) to 4.2 min (120 atoms, 6 k-points, 9 steps) on 16 vCPUs (Intel Xeon), summing to 13 min.", "r²SCAN single point, 5 runs: from 11 s (12 atoms, 16 k-points, cell with vacuum) to 46 s (24 atoms, 36 k-points, cell with vacuum) on 4 vCPUs (Intel Xeon), summing to 1.9 min.", "r²SCAN single point, 10 runs: from 22 s (24 atoms, 72 k-points) to 2.1 min (120 atoms, 9 k-points, cell with vacuum) on 16 vCPUs (Intel Xeon), summing to 11 min.", "r²SCAN single point with band energies, 4 runs (cell with vacuum): from 24 s (24 atoms, 36 k-points, bands at 17 k-points) to 4.2 min (120 atoms, 9 k-points, bands at 14 k-points) on 16 vCPUs (Intel Xeon), summing to 9.6 min.", "r²SCAN single point with band energies, 2 runs (12 atoms, bands at 1 k-point): 11 s (64 k-points) and 11 s (72 k-points) on 4 vCPUs (Intel Xeon).", "HSE06 single point with band energies (12 atoms, 64 k-points, bands at 1 k-point): 13 s on 16 vCPUs (Intel Xeon).", "HSE06 single point (12 atoms, 64 k-points): 28 min on 16 vCPUs (AMD EPYC).", "HSE06 single point with band energies (12 atoms, 64 k-points, bands at 3 k-points): 30 s on 16 vCPUs (AMD EPYC).", "HSE06 single point, 4 runs (cell with vacuum): from 20 s (12 atoms, 16 k-points) to 9.2 min (72 atoms, 4 k-points) on 16 vCPUs (Intel Xeon), summing to 19 min.", "Together these used 24 vCPU-hours.", "These runs were for 4 cuts of its faces together."]}}